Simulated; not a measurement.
{"formula": "La2Mo2O7", "space_group": "Pnnm", "property": "a calculation that gave no result", "of": {"calculation": "a search for hops in a learned potential", "settings": {"ion": "O", "by": "vacancy"}}, "method": {"name": "a search for hops in a learned potential, for the crystal as relaxed in r²SCAN+U (U = 2.7 eV on Mo)", "program": "UPET 0.3.1, and the DFT code"}, "notes": ["The remaining notes are on the crystal's structure and ground state.", "A real form can lie above another if it is made at high pressure or temperature. DFT can also misrank two forms, as r²SCAN puts rutile above anatase, and hcp Co above bcc.", "The gap in r²SCAN+U may be too narrow, but a U on Mo or W can also open a gap in a crystal that is really a metal.", "r²SCAN+U can choose the wrong magnetic order, or give one to a crystal that really has none."], "caution": "The crystal's structure or ground state is in some doubt; see the notes after the results.", "structure": {"cell": {"a": 6.041, "b": 12.414, "c": 3.929}, "sites": [["La", "4g", 0.3973, 0.3445, 0], ["Mo", "4g", 0.311, 0.0534, 0], ["O", "2a", 0, 0, 0], ["O", "4g", 0.1459, 0.201, 0], ["O", "4g", 0.2295, 0.5438, 0], ["O", "4g", 0.3882, 0.884, 0]], "relaxed_in": "r²SCAN+U (U = 2.7 eV on Mo)", "starting_structure": "a measured one from the Crystallography Open Database"}, "ground_state": {"method": "r²SCAN+U", "program": "dft", "energy_above_hull_meV_per_atom": 67, "magnetic_order": "antiferromagnetic"}, "notes_on_the_results": {"notes": ["No barrier is given for O by vacancies, since the search in the learned potential failed to reach the saddle of a hop that may decide the barrier. So DFT had no sound path to calculate. The search ran in the learned potential PET-OMat, in a supercell of 88 atoms that repeats every 9.9 Å, with the crystal's lattice held. The vacancy and its saddles were then relaxed again in a cell of 264 atoms (15.7 Å), whose energies are given. The potential has no notion of charge. In PET-OMat the perfect supercell is slightly unstable: relaxed from small random shifts, its atoms end up to 0.42 Å from their sites, and its energy falls by 2.1 meV per atom, or 0.19 eV in all. The hops are those of the distorted supercell, with one of each kind standing for the rest. The vacancy is lowest at O4. It is 0.03 eV higher at O2; 0.14 eV higher when split, with one O between two empty sites, O2 and O3, that lie 2.87 Å apart (that O has 1 Mo at 1.88 Å, 1 more Mo at 2.22 Å and 1 La at 2.70 Å); 0.18 eV higher when split, with one O between two empty sites, O3 and O3, that lie 2.98 Å apart (that O has 4 Mo at 2.31 Å and 2 La at 3.08 to 3.13 Å); and 0.74 eV higher at O1. A plain vacancy at O3 isn't stable. Energies are counted from the vacancy's lowest form. The vacancy's lowest hops are one from the split form on O2/O3 to the split form on O2/O3, in which 3 atoms move, but not in step, by 2.87, 2.24 and 0.78 Å, with its saddle at 0.30 eV (1.49 in the smaller cell); one from the split form on O2/O3 to the split form on O2/O3, in which 2 atoms move together, by 2.24 and 2.24 Å, at 0.34 eV (1.50 in the smaller cell); one from O2 to the split form on O2/O3, in which 2 atoms move, but not in step, by 2.87 and 2.24 Å, at 0.34 eV (1.42 in the smaller cell); one from O4 to O2, in which 2 atoms move, but not in step, by 2.88 and 2.87 Å, at 0.55 eV (1.67 in the smaller cell); one from the split form on O3/O3 to O1, in which 2 atoms move together, by 2.61 and 1.66 Å, at 0.79 eV in the smaller cell. A saddle that is given only for the smaller cell couldn't be followed into the larger. Of 80 candidate hops, 37 were followed to a saddle, and 4 of those proved to be several hops in a row. The search dropped 1 of the 80 beforehand, for lying over about 8 eV halfway or for sliding to another resting place. As the potential relaxes them, without DFT, the hops that it followed to a saddle cross the crystal along c at 0.30 eV, which fails a check and may be far off. That figure doesn't count as a value. Halfway along, and roughly relaxed by the potential in the smaller cell, 2 hops whose saddles weren't reached lie at 0.23 eV and 0.71 eV. The search broke down there, so that is no result. Every barrier, place, length and energy here, but the perfect crystal's, comes from structures that the learned potential relaxed and DFT didn't. Fixed settings of the search for hops, unless a run says otherwise: BFGS relaxes the defect's forms to 0.015 eV/Å or for 150 steps, whichever comes first. Each hop is first relaxed halfway along, in up to 5 of the roomiest ways past the atoms in between. Only hops that may bear on a barrier, and a few more, get a band, by one of those ways. Another way gets one only if its middle lies below that band's top, so a lower way can be missed. A band starts with 5 to 9 images between its ends, and has springs of 1 eV/Å² and the improved tangent. FIRE moves it to 0.3 eV/Å or for 25 steps, and then, with its top image climbing and looser limits for the others, to 0.04 eV/Å or for 80 steps. A band that passes a resting place is split there. A top image that hasn't settled is then moved on its own, by BFGS. A hop is given up if its ends relax to other places, if over 0.12 eV/Å is left on its top image, or if an atom jumps over 2.2 Å between images. In a larger cell BFGS relaxes each form and saddle to 0.01 eV/Å or for 110 steps, with a saddle kept from moving along its unstable mode, or along its band if none is found. It counts as lost there if its fastest atom's distance to one of its 4 nearest neighbours changes by over 0.3 Å. Any band still running 120 minutes into the search is stopped, and so is any relaxation at 180 minutes. Fixed settings of the denser bands in PET-OMat: up to 12 hops that still have no saddle, and may decide the easiest path or the barrier that was asked for, get such bands from two starts, and keep the lower. Those have 7 to 35 images between their ends, whatever number the run has set, and springs of 5 eV/Å². FIRE moves them whole for up to 250 steps, and only then do their top images climb, by BFGS. They are given up 220 minutes into the search, and in this potential the search's other two limits on time are 180 minutes longer than usual. Within one search, any second potential only recalculates the energies, with no atom moved, and its figures aren't given here.", "The remaining notes are on the crystal's structure and ground state.", "The crystal lies 67 meV per atom above another structure of this formula, one built by analogy with a form of Sm₂Mo₂O₇, in space group I4_1/a.", "A U works against bonds between atoms of Mo or W, and favours moments in their place: in our tests with r²SCAN, it removed the pairs of MoO₂'s measured structure, and took the real La₂Mo₂O₇ from 9 to 67 meV per atom above the hull. This crystal has such bonds, so its energy above the hull is probably too high. Here such atoms have moments and lie near enough to bond, so those moments, the structure and any gap may be false."]}, "run_times": {"this_calculation": ["The learned potential PET-OMat, relaxations and nudged elastic bands for a vacancy's hops, then single points of the smaller cell in MACE-MPA-0 (87 atoms, at least 37 paths, minima and saddles relaxed again with 263 atoms): 3.6 h on 16 vCPUs (AMD EPYC)."]}}